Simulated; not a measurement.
{"formula": "ScMgHf", "space_group": "P4/nmm", "property": "electric field gradients and quadrupole couplings", "method": {"name": "r²SCAN", "program": "dft", "known_error": "In our tests on 74 crystals, 83 quadrupole couplings of various elements lay typically 10% from the measured ones, and within 25% four times in five, though small ones can be far off."}, "notes": ["The gradients are for atoms at rest. Vzz is the tensor's principal value of largest size. A coupling is the size of eQVzz/h, for the isotope's tabulated quadrupole moment Q (Stone, IAEA, INDC(NDS)-0833, 2021).", "Spin–orbit coupling is left out, which can move the gradients at and beside Hf. In our tests it moved some heavy elements' by next to nothing, and Bi's in Bi₂Se₃ by over half."], "caution": "Some of these results are doubtful; see the notes after them.", "structure": {"origin_choice": 2, "cell": {"a": 3.207, "c": 13.391}, "sites": [["Sc", "2c", 0.25, 0.25, 0.2462], ["Mg", "2c", 0.25, 0.25, 0.5799], ["Hf", "2c", 0.25, 0.25, 0.9164]], "relaxed_in": "r²SCAN", "starting_structure": "a calculated one from the Alexandria database"}, "values": {"sites": {"Sc": {"Vzz_1e21_V_per_m2": 0.48, "asymmetry": 0.0, "Vzz_axis": "along c", "isotope": "45Sc", "quadrupole_coupling_size_MHz": 2.57, "highest_NQR_line_MHz": 0.552}, "Mg": {"Vzz_1e21_V_per_m2": 0.01}, "Hf": {"Vzz_1e21_V_per_m2": 3.09, "asymmetry": 0.0, "isotope": "177Hf", "quadrupole_coupling_size_MHz": 252, "highest_NQR_line_MHz": 54.0}}}, "ground_state": {"method": "r²SCAN", "program": "dft", "energy_above_hull_meV_per_atom": 15, "magnetic_order": "none"}, "notes_on_the_results": {"notes": ["At Mg and Hf, a coarser mesh of k-points may change the gradient by up to a quarter, or by 0.04 × 10²¹ V/m² where it is small.", "At Mg the asymmetry comes out as 0.00, and 25Mg's coupling and highest NQR line as 0.053 and 0.016 MHz. Only Vzz is given as a value, and it shows only that the gradient is near zero, since in a metal so small a one may be mostly the k-mesh's noise."]}, "run_times": {"this_property": ["r²SCAN single point with electric field gradients (6 atoms, 2,888 k-points): 10 s on 16 vCPUs (AMD EPYC).", "r²SCAN single point with electric field gradients (6 atoms, 1,350 k-points): 21 s on 4 vCPUs (AMD EPYC).", "Together these used 4.1 vCPU-minutes."]}}